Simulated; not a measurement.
{"formula": "CaH2", "space_group": "Pnma", "property": "relaxed structure and formation energy", "method": {"name": "r²SCAN", "program": "our DFT code", "known_error": "On compounds other than oxides and halides in our tests, it missed measured formation enthalpies by 0.06 eV per atom and volumes by 1.6% on average. Its competing phases and elements may have used any of our builds. Put on one zero, their energies agreed within 0.13 meV per atom in nine of ten, but about one magnetic run in fifty ended in another state."}, "notes": ["A learned potential took the relaxation's first steps, and DFT finished it. No distortion of lower symmetry was looked for, except any that an order of spins or orbitals brings, so the crystal may be unstable against one.", "The hull is built from a list of measured and predicted phases of these elements, in the same method. Most of those were relaxed by a learned potential and then loosely by DFT, which in a few left the potential's cell as it was.", "The formation energy leaves out zero-point energy, which matters with so much hydrogen.", "A label such as H1 counts that element's sites, in the structure's order.", "The formation energy is relative to fcc Ca and H₂ molecules.", "The gap in r²SCAN is typically 20 to 30% too narrow, by our tests."], "values": {"formation_energy_eV_per_atom": -0.673, "energy_above_hull_meV_per_atom": 0, "cohesive_energy_eV_per_atom": 2.92, "band_gap_eV": 3.51, "gap_is_direct": false, "least_direct_gap_eV": 4.22, "density_g_per_cm3": 1.98, "volume_Å3_per_atom": 11.79, "magnetic_order": "none", "dimensions_of_bonding": 3, "is_polar": false, "nearest_neighbours_Å": {"Ca–H": 2.24}, "neighbours": {"Ca": "9 H at 2.24 to 2.61 Å", "H1": "4 Ca (2 at 2.24, 1 at 2.25 and 1 at 2.27 Å)", "H2": "5 Ca (1 at 2.38, 2 at 2.49 and 2 at 2.61 Å)"}, "shortest_distances_of_other_pairs_Å": {"Ca–Ca": 3.49}, "lowest_mixture_of_other_formulas": [{"formula": "CaH", "space_group": "P4/nmm", "share_of_atoms": 0.667, "formation_energy_eV_per_atom": -0.483, "structure_is_from": "Alexandria"}, {"formula": "H2", "share_of_atoms": 0.333}], "energy_above_that_mixture_meV_per_atom": -350}, "measured": ["Measured at 150 K: a = 5.970 Å, b = 3.602 Å and c = 6.834 Å (Lang et al., Journal of the American Chemical Society, 2010; COD 4103660). The relaxed volume is 3.7% smaller. In the measured cell, the relaxed fractional coordinates put every atom within 0.04 Å of its measured place.", "The measured enthalpy of formation is −0.627 eV per atom, at 298 K, taken here to be of the form with space group Pnma (quoted by Burkmann et al., ChemPhysChem, 2025).", "The measured standard entropy is 13.8 J/(K·mol of atoms), at 298 K (quoted by Burkmann et al., ChemPhysChem, 2025).", "The measured quadrupole coupling of its Ca atoms is 1.2 ± 0.1 MHz, for ⁴³Ca, by solid-state nuclear magnetic resonance, on a powder (Widdifield et al., Physical Chemistry Chemical Physics, 2014).", "The measured isotropic chemical shift of its Ca atoms is 95.8 ppm, relative to aqueous CaCl₂, by solid-state NMR, on a powder (Widdifield et al., 2014).", "The measured span of the chemical-shift tensor of its Ca atoms is 29 ppm, by solid-state NMR, on a powder (Widdifield et al., 2014).", "The measured asymmetry of the field gradient of its Ca atoms is 0.7 ± 0.2, by solid-state nuclear magnetic resonance, on a powder (Widdifield et al., Physical Chemistry Chemical Physics, 2014).", "A measured enthalpy of formation is usually for about 298 K, and from the elements in their standard states. It includes zero-point motion and the heat that the compound and its elements take up from 0 K, which a calculated formation energy leaves out.", "Measured: cohesive energy 2.75 eV per atom.", "Measured: density 1.902 g/cm³ (orthorhombic).", "Measured: density 1.9 g/cm³ (298 K).", "Measured: density 1.9 g/cm³ (distorted PbCl2 type).", "Measured: formation enthalpy -182 kJ/mol (298 K).", "Measured: formation enthalpy -181.5 kJ/mol (orthorhombic).", "Measured: formation enthalpy -186.2 kJ/mol (298 K).", "Measured: volume 12.25 Å³/atom (150 K, diffraction).", "Measured: volume 11.98 Å³/atom (diffraction)."], "structure": {"cell": {"a": 5.888, "b": 3.555, "c": 6.759}, "sites": [["Ca", "4c", 0.2392, 0.25, 0.1111], ["H", "4c", 0.3557, 0.25, 0.4278], ["H", "4c", 0.4737, 0.25, 0.8238]], "relaxed_in": "r²SCAN", "before_relaxation": {"source": "a measured one from the Crystallography Open Database", "space_group": "Pnma", "cell": {"a": 5.97, "b": 3.602, "c": 6.834}, "sites": [["Ca", "4c", 0.2396, 0.25, 0.1099], ["H", "4c", 0.362, 0.25, 0.428], ["H", "4c", 0.471, 0.25, 0.828]]}}, "notes_on_the_results": {"notes": ["Through its 9 H, Ca shares faces with 4 Ca, edges with 8 Ca, and corners with 4 Ca.", "Only estimates put some other structures of this formula higher, so one may still be lower. They rest partly on a stored DFT result in VASP's r²SCAN, shifted by a fit to the scale of our DFT code's r²SCAN, and partly on a structure that a learned potential relaxed, and DFT didn't. The nearest are in space groups Fm-3m and P6_3/mmc, and are estimated to lie about 20 and 65 meV per atom higher.", "The relaxed crystal is itself among the listed phases, one from the Materials Project, and the Materials Project or the COD lists a sample in its space group.", "No moments survive from a start with parallel spins.", "The band gap is indirect, from a point near k = (0.33, 0, 0) to a point near k = (0.43, 0.38, 0). The least direct gap lies at a point near k = (0.22, 0, 0.33). Here k is in the reciprocal axes of the conventional cell."]}, "run_times": {"relaxation_and_ground_state": ["Our DFT code, r²SCAN single point, 2 runs (12 atoms): 7 s (60 k-points, spin-polarised) and 9 s (280 k-points) on 4 vCPUs (AMD EPYC).", "Our DFT code, r²SCAN relaxation (12 atoms, 60 k-points, 5 steps): 10 s on 4 vCPUs (AMD EPYC).", "Our DFT code, r²SCAN single point with band energies, 3 runs (12 atoms, 60 k-points): from 5 s (bands at 27 k-points) to 10 s (bands at 100 k-points) on 4 vCPUs (AMD EPYC), summing to 21 s.", "Together these used 3.1 vCPU-minutes."]}}